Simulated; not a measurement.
{"formula": "CsGaPu2Cl8", "space_group": "P2/m", "property": "magnetic ground state among collinear orders", "method": {"name": "r²SCAN+rVV10", "program": "dft", "known_error": "On compounds of Ce, Yb and the actinides in our tests, it told rightly whether a magnet has a net moment or is an antiferromagnet in 29 of 41, and gave moments to 30 of 43 that have no magnetic order."}, "notes": ["The moments are spins alone, and a site's is that within a sphere whose radius is about 0.4 of its atom's shortest bond.", "The values with spin–orbit coupling rest on a further run, with no atom moved and the spins started along c. All the others leave it out. A small change in an actinide's spin doesn't show that the coupling matters little.", "A partly filled 5f shell has several states in r²SCAN, and a calculation can end in one that is up to 0.1 eV per atom above the lowest, with another gap and another ranking of the magnetic orders.", "The moments on plutonium are the spins alone, without the orbital moment, which opposes the spin and is usually as large or larger. The real moments on plutonium, and their order, may be quite different, or they may vanish. With five 5f electrons plutonium's real moment is about 1 μB at most, and with six it is zero, so a larger spin here doesn't mean a larger real moment.", "r²SCAN puts the filled 5f levels of plutonium too high and the empty ones too low, so the real gap may be much wider than r²SCAN's, as it was by 1.5 to 2 eV in our tests of three dioxides.", "With spin–orbit coupling a gap in r²SCAN+rVV10 is usually too narrow, so it needn't be nearer the real one than the gap without."], "caution": "Some of these results are doubtful; see the notes after them.", "values": {"magnetic_order": "ferromagnetic", "kind_of_order_is_decided_in_this_method": false, "net_moment_μB_per_formula_unit": 10.0, "magnetisation_T": 0.34, "site_moments_μB": {"Pu": 4.79}, "with_spin_orbit": {"sizes_of_spin_moments_μB": {"Pu": 4.62}, "net_spin_moment_μB_per_formula_unit": 9.7}, "without_it_on_the_same_k_points": {"sizes_of_spin_moments_μB": {"Pu": 4.79}, "net_spin_moment_μB_per_formula_unit": 10.0}, "list_of_orders": [{"order": "spins opposed in none of the Pu–Pu pairs at 4.61 Å, none at 4.79 Å, none at 4.82 Å and all at 7.66 Å", "energy_meV_per_magnetic_atom": -10.8}, {"order": "spins opposed in none of the Pu–Pu pairs at 4.61 Å, none at 4.79 Å, all at 4.82 Å and all at 7.66 Å", "energy_meV_per_magnetic_atom": -10.5}, {"order": "spins opposed in all of the Pu–Pu pairs at 4.61 Å, all at 4.79 Å, all at 4.82 Å and all at 7.66 Å", "energy_meV_per_magnetic_atom": -10.4}, {"order": "spins opposed in none of the Pu–Pu pairs at 4.61 Å, all at 4.79 Å, none at 4.82 Å and none at 7.66 Å", "energy_meV_per_magnetic_atom": -10.0}, {"order": "parallel spins", "energy_meV_per_magnetic_atom": 0}]}, "structure": {"cell": {"a": 7.643, "b": 9.512, "c": 4.772, "beta": 91.29}, "sites": [["Cs", "1a", 0, 0, 0], ["Ga", "1b", 0, 0.5, 0], ["Pu", "2l", 0.5, 0.2543, 0.5], ["Cl", "2m", 0.2972, 0, 0.5107], ["Cl", "2n", 0.2807, 0.5, 0.505], ["Cl", "4o", 0.2895, 0.2608, 0.0015]], "relaxed_in": "r²SCAN+rVV10", "starting_structure": "a calculated one from the Alexandria database"}, "ground_state": {"method": "r²SCAN+rVV10", "program": "dft", "energy_above_hull_meV_per_atom": 112}, "notes_on_the_results": {"notes": ["By their coarse meshes of k-points, the list's energies can be several meV off.", "The crystal's relaxation moved far from the starting structure.", "The magnetic order is undecided, since the lowest states are too close to rank with confidence. One of them has opposed spins and no net moment, and the values are for another.", "This is the lowest state found from 21 collinear starts. The list's distances and energies, per Pu, are from rougher runs with fewer k-points, on the structure to which parallel spins first relaxed. With the two compared states relaxed and with the full k-points, the best other state lies within 0.1 meV per Pu of it. The list leaves out further states, from −9.8 up.", "The rougher runs and the final ones disagree by far more than their k-points explain, so they probably reached different fillings of the orbitals. So the differences from parallel spins in the list aren't couplings of the spins, and the order is in doubt."]}}